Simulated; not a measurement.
{"formula": "NbV5Ga2", "space_group": "Pbam", "property": "magnetic ground state among collinear orders", "method": {"name": "r²SCAN", "program": "dft", "known_error": "On metals of V to Ni other than oxides and halides in our tests, it told rightly whether a magnet has a net moment or is an antiferromagnet in 82 of 96, made strong magnets' net moments 14% too large on average, and gave moments to 13 of 22 that have no magnetic order. Its competing phases and elements may have used any of our builds. Put on one zero, their energies agreed within 0.13 meV per atom in nine of ten, but about one magnetic run in fifty ended in another state."}, "notes": ["The moments are spins alone, and a site's is that within a sphere whose radius is about 0.4 of its atom's shortest bond.", "A label such as V1 counts that element's sites, in the structure's order.", "The polarisation is averaged over about 0.1 eV.", "Moments that are too large can reverse the polarisation's sign, as they do in iron.", "In our tests r²SCAN made most magnetic metals' net moments too large, a few by over half. A weak moment can be several times too large, and even a large one may not be real."], "caution": "Some of these results are doubtful; see the notes after them.", "structure": {"cell": {"a": 5.241, "b": 10.369, "c": 4.147}, "sites": [["Nb", "2a", 0, 0, 0], ["V", "2c", 0, 0.5, 0], ["V", "4g", 0.0862, 0.2585, 0], ["V", "4h", 0.1983, 0.8685, 0.5], ["Ga", "4h", 0.2009, 0.6214, 0.5]], "relaxed_in": "r²SCAN", "starting_structure": "a calculated one from the Alexandria database"}, "values": {"magnetic_order": "ferromagnetic", "kind_of_order_is_decided_in_this_method": false, "net_moment_μB_per_formula_unit": 0.56, "magnetisation_T": 0.058, "site_moments_μB": {"Nb": -0.04, "V1": 0.41, "V2": -0.16, "V3": 0.22}, "spin_polarisation_at_fermi_level_percent": 16, "list_of_orders": [{"order": "parallel spins (0.2 μB on only 3/5 of the V)", "energy_meV_per_magnetic_atom": 0}, {"order": "spins opposed in all of the V1–V3 pairs at 2.94 Å and all of the V3–V3 pairs at 3.59 Å (0.3 μB on only 3/5 of the V)", "energy_meV_per_magnetic_atom": 1.5}, {"order": "spins opposed in all of the V1–V3 pairs at 2.94 Å and all of the V3–V3 pairs at 3.59 Å (0.2 μB on only 3/5 of the V)", "energy_meV_per_magnetic_atom": 1.5}]}, "ground_state": {"method": "r²SCAN", "program": "dft", "energy_above_hull_meV_per_atom": 87}, "notes_on_the_results": {"notes": ["By their coarse meshes of k-points, the list's energies can be several meV off.", "The magnetic order is undecided, since the lowest states are too close to rank with confidence. One of them has opposed spins and no net moment, and the values are for another. DFT often gives a metal weak moments that the real one lacks, so this one's may not be real.", "This is the lowest state found from 82 collinear starts. The list's distances and energies, per magnetic atom, are from rougher runs with fewer k-points, on the structure relaxed from parallel spins. With the two compared states relaxed and with the full k-points, the best other state lies 1.5 meV per magnetic atom higher. The list leaves out further states, from +1.6 up. The atoms that count as magnetic here are 3/5 of the V."]}}